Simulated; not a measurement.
{"formula": "CdZnS2", "space_group": "Pna2_1", "property": "point defect", "of": {"defect": "Li on Zn's site"}, "method": {"name": "r²SCAN supercell at one k-point, searched from several starting structures in PBEsol, corrected for its size, and set against HSE06's band edges", "program": "VASP 6.6.1, with our DFT code for the band edges and the permittivity, and pydefect 0.10.1 for the correction", "known_error": "Twenty-four acceptors' levels were 0.26 eV from measured ones on average, and mostly too deep, and localised holes were up to 0.8 eV too deep; formation energies were 0.5 eV off for Schottky and Frenkel pairs, nearly all in halides, and a like calculation of neutral oxygen vacancies was 0.8 eV off."}, "notes": ["Charges from +3 to −1 were calculated, in a supercell of 48 atoms whose images lie 9.5 Å apart. There, at one mean-value k-point, away from Γ, VASP relaxed 19 defect structures with PBEsol, and then, with r²SCAN, the best at each charge that the defect held. A relaxation stops, often at its first step in the second functional, once it is predicted to gain under 4 meV more in the first or 8 meV in the second, and that gain is counted. One that runs out of steps may have up to 50 meV left. The size correction (after Kumagai and Oba) uses a static permittivity of 8.6 to 9.2 by axis.", "The remaining notes are on the crystal's structure and ground state.", "The gap in r²SCAN is typically 20 to 30% too narrow, by our tests."], "caution": "Some of these results are doubtful; see the notes after them.", "structure": {"cell": {"a": 6.866, "b": 7.988, "c": 6.5}, "sites": [["Cd", "4a", 0.0876, 0.1235, 0], ["Zn", "4a", 0.0781, 0.6261, -0.0003], ["S", "4a", 0.0678, 0.6115, 0.6402], ["S", "4a", 0.097, 0.1386, 0.6083]], "relaxed_in": "r²SCAN", "starting_structure": "a calculated one from the Alexandria database"}, "values": {"host_band_gap_eV": 2.69, "stable_charges": [0, -1], "further_charges_may_be_stable": true, "transition_levels": [{"charges": "0/-1", "above_valence_band_eV": 0.4, "below_conduction_band_eV": 2.29}], "formation_energy_with_fermi_level_at_valence_band_top_eV": {"+2": 1.42, "+1": 1.39, "0": 1.12, "-1": 1.52}, "formation_energy_with_fermi_level_in_mid_gap_eV": 0.18, "growth_for_these_energies": {"favours_the_defect": "most", "chemical_potentials_from_elements_at_0_K_eV": {"Li": -2.27, "Zn": -1.96}, "in_equilibrium_with": ["the phases into which the crystal would decompose, in its place", "elemental S", "solid ZnS from the Materials Project", "solid Li₂S from the Materials Project"]}, "unpaired_electrons": {"0": 1, "-1": 0}}, "ground_state": {"method": "r²SCAN", "program": "our DFT code", "energy_above_hull_meV_per_atom": 6, "magnetic_order": "none"}, "notes_on_the_results": {"notes": ["Aligned by the mean electrostatic potential, HSE06's valence-band top lies 0.42 eV below r²SCAN's, and its conduction-band bottom 0.19 eV above r²SCAN's, whose gap is 2.07 eV with the supercell's settings. Unless it is said below, a deep level stays put while those edges move, so its depth changes by that edge's shift.", "At the level (0/−1) the hole is localised on a pair of S that were 3.80 Å apart, though it is at the point of spreading. Its energy is taken from the orbital that it empties, in the distorted cell with that orbital filled, since r²SCAN would spread it out, and moves with the valence-band top from r²SCAN to HSE06. In our tests holes that spread this far over their neighbours came out 0.2 to 0.3 eV too deep in a cell of the usual size. It isn't known whether the defect can turn positive, since no starting structure put a second hole into the first one's distortion.", "At a charge of −1, it has 4 S at 2.39 Å, where Zn had 4 S at 2.34 Å. At a charge of 0 the defect has the localised hole. It is shared by two S, which close from 3.80 to 3.65 Å and hold 28% and 13% of its orbital.", "At a charge of +1 it or the atoms near it can rearrange, but the best such structure that was found misses being stable by 0.26 eV where it comes nearest: it has 4 S at 2.26 to 2.37 Å, where Zn had 4 S at 2.34 Å, and lies 0.6 Å off the site, and one S atom has moved 1.0 Å off its site, and two S have formed a bond of 2.12 Å.", "These energies put the crystal 6 meV per atom above its competing phases of other formulas, which is within the functional's error, so it is taken as level with them, which narrows the chemical potentials' range or fixes them.", "The following capture's numbers are only for information, and aren't settled, since the carrier is loosely trapped, and in GaN such a one's emission came out 0.8 eV too low. At a charge of 0 the defect can capture an electron from the conduction-band bottom, which frees 2.29 eV. The atoms then move, by 2.0 amu^½ Å in mass-weighted distance, and give 0.26 eV to phonons, so the emission peaks at 2.02 eV. Of that relaxation, 0.12 eV is the correction for the cell's size, mostly for the ions' polarisation beyond it. The motion and its forces are only those within the cell. By the forces that set off that motion, the phonons' mean energy is 32 meV, and so the Huang–Rhys factor is 8.1. That makes the band 0.22 eV wide at half its height in the cold, and 0.29 eV at 300 K. The two states' parabolas cross 3.9 eV up, which is the classical barrier to capture without light. Any error in HSE06's gap passes into these energies.", "With the Fermi level less than 1.16 eV below the conduction-band bottom its energy is below zero, so it would form until it had pushed the Fermi level back.", "Only the nearest neighbours are listed, so longer bonds may be left out. HSE06 often makes so wide a gap too narrow, by a few tenths of an eV or, in the widest, by over 2 eV, so levels may lie further from one edge or both than is given, and one just inside the true gap may be missed. The edges' error also passes into the formation energies of charged states, and of those with a shallow or localised carrier."]}, "run_times": {"this_property": ["Our DFT code, r²SCAN single point (16 atoms, 36 k-points): 22 s on 4 vCPUs (AMD EPYC).", "Our DFT code, HSE06 single point (16 atoms, 36 k-points): 91 s on 16 vCPUs (AMD EPYC).", "Our DFT code, r²SCAN single point with band energies (16 atoms, 54 k-points, bands at 4 k-points): 28 s on 4 vCPUs (AMD EPYC).", "Our DFT code, r²SCAN DFPT Γ-point phonons, permittivity and Born charges with their ground state (16 atoms, 48 k-points, 150-point k-mesh for the density and further k-points of its own for the field's response): 2.8 min on 16 vCPUs (AMD EPYC).", "pydefect, finite-size charge corrections, 26 runs: 2 to 3 s each on 4 vCPUs (AMD EPYC), summing to 58 s.", "Its runs, timed or not, include those on the perfect crystal, and any on an element, but not those behind its hull of competing phases."]}}